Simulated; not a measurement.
{"formula": "Co6RhIr", "space_group": "P-6m2", "property": "relaxed structure and formation energy", "method": {"name": "r²SCAN", "program": "dft", "known_error": "On magnetic metals in our tests, it missed measured formation enthalpies by 0.08 eV per atom and volumes by 2% on average. Its competing phases and elements may have used any of our builds. Put on one zero, their energies agreed within 0.13 meV per atom in nine of ten, but about one magnetic run in fifty ended in another state."}, "notes": ["A learned potential took the relaxation's first steps, and DFT finished it. No distortion of lower symmetry was looked for, except any that an order of spins or orbitals brings, so the crystal may be unstable against one.", "The values with spin–orbit coupling rest on a further run, with no atom moved and the spins started along c. All the others leave it out.", "The hull is built from a list of measured and predicted phases of these elements, in the same method. Most of those were relaxed by a learned potential and then loosely by DFT, which in a few left the potential's cell as it was.", "In our tests the cohesive energies of 22 transition metals missed by 0.4 eV per atom on average, and a compound carries its elements' errors in proportion.", "The states at the Fermi level are averaged over about 0.1 eV.", "A label such as Co1 counts that element's sites, in the structure's order.", "The formation energy is relative to ferromagnetic fcc Co (lower in r²SCAN than its usual form), fcc Rh and fcc Ir.", "Our list of phases has no other structure of this formula, so none was compared.", "r²SCAN puts the magnetic metals Cr, Fe and Co too low in energy beside many of their compounds, so one that has been made can seem unstable, most of all where that element is among its competing phases. In our tests, the formation energies of CoSb, Co₂P, Zr₂Co, HfCo₂, FeGe, FeSi and Cr₃Si lay about 0.1 to 0.2 eV per atom above measured ones, but those of Pt's alloys with Cr or Fe (CrPt₃, FePt, FePt₃ and Fe₃Pt) lay about as far below.", "The magnetic orders were compared without spin–orbit coupling, which is strong on Rh and Ir, and can change which is lowest.", "r²SCAN can give a metal moments that are too large, or that the real one lacks, and can choose the wrong order."], "values": {"formation_energy_eV_per_atom": 0.005, "energy_above_hull_meV_per_atom": 14, "cohesive_energy_eV_per_atom": 5.11, "band_gap_eV": 0.0, "states_at_fermi_level_per_eV_per_atom": 0.72, "unenhanced_sommerfeld_coefficient_mJ_per_K2_per_mol_of_atoms": 1.7, "density_g_per_cm3": 11.49, "volume_Å3_per_atom": 11.71, "magnetic_order": "ferromagnetic", "kind_of_order_is_decided_in_this_method": true, "net_moment_μB_per_formula_unit": 12.92, "formation_energy_with_spin_orbit_eV_per_atom": 0.004, "band_gap_with_spin_orbit_eV": 0.0, "states_at_fermi_level_with_spin_orbit_per_eV_per_atom": 0.74, "dimensions_of_bonding": 3, "is_polar": false, "nearest_neighbours_Å": {"Co–Co": 2.49, "Co–Ir": 2.56, "Co–Rh": 2.56}, "neighbours": {"Co1": "8 Co (2 at 2.49, 4 at 2.51 and 2 at 2.65 Å), 2 Ir at 2.56 Å and 2 Rh at 2.57 Å [anticuboctahedron]", "Co2": "8 Co (2 at 2.50, 4 at 2.51 and 2 at 2.64 Å), 2 Rh at 2.56 Å and 2 Ir at 2.57 Å [anticuboctahedron]", "Rh": "12 Co (6 at 2.56 and 6 at 2.57 Å) [anticuboctahedron]", "Ir": "12 Co (6 at 2.56 and 6 at 2.57 Å) [anticuboctahedron]"}, "shortest_distances_of_other_pairs_Å": {"Rh–Ir": 3.61}, "lowest_mixture_of_other_formulas": [{"formula": "Co", "share_of_atoms": 0.677}, {"formula": "RhIr2", "space_group": "Immm", "share_of_atoms": 0.188, "formation_energy_eV_per_atom": -0.027, "structure_is_from": "Alexandria"}, {"formula": "Co7Rh6", "space_group": "R-3m", "share_of_atoms": 0.135, "formation_energy_eV_per_atom": -0.029, "structure_is_from": "our own calculations"}], "energy_above_that_mixture_meV_per_atom": 14}, "structure": {"cell": {"a": 5.136, "c": 4.103}, "sites": [["Co", "3j", 0.5052, 0.4948, 0], ["Co", "3k", 0.8286, 0.1714, 0.5], ["Rh", "1a", 0, 0, 0], ["Ir", "1d", "1/3", "2/3", 0.5]], "relaxed_in": "r²SCAN", "before_relaxation": {"source": "a calculated one from the Alexandria database", "space_group": "P-6m2", "cell": {"a": 5.161, "c": 4.118}, "sites": [["Co", "3j", 0.5053, 0.4947, 0], ["Co", "3k", 0.8278, 0.1722, 0.5], ["Rh", "1a", 0, 0, 0], ["Ir", "1d", "1/3", "2/3", 0.5]]}}, "run_times": {"relaxation_and_ground_state": ["The learned potential PET-OMat, first guess at the structure, which DFT may not use (8 atoms): 10 s on 4 vCPUs (Intel Xeon).", "r²SCAN single point, 12 runs (8 atoms): from 11 s (150 k-points, spin-polarised) to 56 s (640 k-points, spin-polarised, light settings) on 4 vCPUs (AMD EPYC), summing to 4.9 min.", "r²SCAN single point, 6 runs (16 atoms, spin-polarised): from 11 s (320 k-points, light settings) to 27 s (576 k-points) on 16 vCPUs (AMD EPYC), summing to 93 s.", "r²SCAN relaxation, 4 runs (spin-polarised): from 17 s (8 atoms, 576 k-points, 6 steps) to 26 s (16 atoms, 320 k-points, 6 steps) on 16 vCPUs (AMD EPYC), summing to 83 s.", "r²SCAN single point, with its SCF unconverged (8 atoms, 640 k-points, spin-polarised, light settings): 8.2 min on 4 vCPUs (AMD EPYC).", "r²SCAN single point (8 atoms, 640 k-points, spin-polarised, light settings): 1.8 min on 16 vCPUs (AMD EPYC).", "r²SCAN single point with band energies (8 atoms, 1,200 k-points, bands at 209 k-points, spin-polarised): 23 s on 16 vCPUs (AMD EPYC).", "r²SCAN single point with density of states (8 atoms, 252 k-points, 2,016-point k-mesh for the density of states, spin-polarised): 39 s on 4 vCPUs (AMD EPYC).", "r²SCAN+SOC single point with density of states (8 atoms, 252 k-points, 2,016-point k-mesh for the density of states): 28 s on 16 vCPUs (AMD EPYC).", "Together these used 2.4 vCPU-hours."]}}